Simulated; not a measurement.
{"formula": "SnO2", "space_group": "Pa-3", "property": "lattice thermal conductivity", "of": {"temperature_K": 300}, "method": {"name": "the phonons' Boltzmann equation with three-phonon, four-phonon and isotope scattering, and wave-like tunnelling between branches, on forces from r²SCAN", "program": "The DFT code, phono3py 4.13 and FourPhonon 1.3, with our own scripts for the force constants", "known_error": "In our test of r²SCAN near 300 K on 44 crystals that are bonded in three dimensions, it lay typically 13% above single crystals' measured values and 50% above polycrystals', and one in ten was off by a factor of 2."}, "notes": ["The conductivity is a mean over directions, for the perfect lattice as it is at 0 K, whether or not that survives to this temperature.", "The force constants were fitted to the forces in 62 randomly displaced supercells, with Born charges found by perturbation theory with r²SCAN.", "The strongest bonds set the cubic forces' share, which says little of a loosely held atom.", "The carriers' medians are weighted by the heat that each mode carries, and that of the free path needn't be the product of the other two. These medians follow whichever modes still carry the heat, so more scattering can raise them.", "Branches are counted from the lowest at each wavevector.", "The phonons' mesh has 729 wavevectors, and a listed mode's share of the heat is that of all its equivalent wavevectors together. The modes nearest Γ also stand for the longer waves that the mesh misses, so their shares, and those of the lowest frequencies, depend on the mesh.", "Tunnelling between branches is in the conductivity, and is left out of the shares of the heat and of the medians.", "The grains' walls are taken to scatter every phonon.", "Wavevectors q are in the reciprocal axes of the conventional cell.", "The values leave out spin–orbit coupling.", "The remaining notes are on the crystal's structure and ground state.", "The gap of an oxide of Zn, Cd, In or tetravalent Sn in r²SCAN is often half the real one."], "structure": {"cell": {"a": 5.101}, "sites": [["Sn", "4a", 0, 0, 0], ["O", "8c", 0.3397, 0.3397, 0.3397]], "relaxed_in": "r²SCAN", "starting_structure": "a calculated one from the Materials Project"}, "values": {"conductivity_W_per_m_K": 20, "isotopically_pure_conductivity_W_per_m_K": 21, "conductivity_in_100_nm_grains_W_per_m_K": 11, "frequency_below_which_heat_is_carried_in_100_nm_grains_cm-1": {"50%": 135, "90%": 259}, "percent_of_heat_by_the_lowest_three_branches_in_100_nm_grains": 46, "lattice_thermal_diffusivity_mm2_per_s": 7.2, "isochoric_heat_capacity_MJ_per_m3_K": 2.78, "heat_carriers": {"median_free_path_nm": 47, "median_speed_km_per_s": 3.4, "median_lifetime_ps": 13, "percent_of_heat_capacity_that_carries_half_the_heat": 1.3}, "frequency_below_which_heat_is_carried_cm-1": {"50%": 89, "90%": 216}, "percent_of_heat_by_frequency_cm-1": {"0 to 50": 15, "50 to 100": 42, "100 to 150": 14, "150 to 200": 18, "200 to 250": 5, "250 to 300": 3, "over 300": 4}, "percent_of_heat_by_branch": {"1": 20, "2": 19, "3": 26, "4": 3, "5": 3, "6": 5, "7 to 36": 25}, "modes_that_carry_the_most_heat": [{"branch": 3, "at": "q = (1/9, 0, 0)", "equivalent_wavevectors": 6, "frequency_cm-1": 51, "speed_km_per_s": 6.9, "lifetime_ps": 100, "percent_of_heat": 11.7}, {"branch": 3, "at": "q = (1/9, 1/9, 0)", "equivalent_wavevectors": 12, "frequency_cm-1": 72, "speed_km_per_s": 6.7, "lifetime_ps": 38, "percent_of_heat": 6.9}, {"branch": 1, "at": "q = (1/9, 1/9, 0)", "equivalent_wavevectors": 12, "frequency_cm-1": 38, "speed_km_per_s": 3.4, "lifetime_ps": 86, "percent_of_heat": 4.0}, {"branch": 2, "at": "q = (1/9, 0, 0)", "equivalent_wavevectors": 6, "frequency_cm-1": 29, "speed_km_per_s": 4.0, "lifetime_ps": 87, "percent_of_heat": 3.3}, {"branch": 1, "at": "q = (1/9, 0, 0)", "equivalent_wavevectors": 6, "frequency_cm-1": 29, "speed_km_per_s": 3.8, "lifetime_ps": 86, "percent_of_heat": 3.0}, {"branch": 2, "at": "q = (1/9, 1/9, 0)", "equivalent_wavevectors": 12, "frequency_cm-1": 41, "speed_km_per_s": 4.0, "lifetime_ps": 38, "percent_of_heat": 2.5}, {"branch": 2, "at": "q = (2/9, 1/9, 1/9)", "equivalent_wavevectors": 24, "frequency_cm-1": 66, "speed_km_per_s": 3.4, "lifetime_ps": 28, "percent_of_heat": 2.0}, {"branch": 3, "at": "q = (1/9, 1/9, 1/9)", "equivalent_wavevectors": 8, "frequency_cm-1": 89, "speed_km_per_s": 6.7, "lifetime_ps": 17, "percent_of_heat": 1.8}], "heat_capacity_weighted_anharmonic_linewidth_percent_of_frequency": 1.0, "cubic_forces_at_classical_thermal_displacements_percent_of_harmonic": 13, "four_phonon_percent_of_heat_carrying_phonons_scattering": 2, "tunnelling_percent_of_conductivity": 2}, "measured": ["Measured on SnO2 (P42/mnm): thermal conductivity 30.3 W/(m K) (ceramic, 311 K, 98% SnO2, bulk density 6.62 g/cm3).", "Measured on SnO2 (P42/mnm): thermal conductivity 0.295 W/(cm K) (ceramic, 338.2 K, 98 wt% SnO2, bulk density 6.5 g/cm3).", "Measured on SnO2 (P42/mnm): thermal conductivity 0.302 W/(cm K) (ceramic, 310.5 K, 98 wt% SnO2, bulk density 6.56 g/cm3)."], "ground_state": {"method": "r²SCAN", "program": "dft", "energy_above_hull_meV_per_atom": 99, "magnetic_order": "none"}, "notes_on_the_results": {"notes": ["The conductivity would be 2% higher without four-phonon scattering, and unchanged in the relaxation-time approximation.", "Our own correction for the longest sound waves, which phono3py's mesh samples poorly, gives 13% of the conductivity.", "By the fitted force constants, the lowest optical mode at Γ is 110 cm⁻¹, with 66% of its kinetic energy on Sn and 34% on O; and the lowest mode of the waves that double the cell, at X, is 103 cm⁻¹, moving the atoms mostly across the wavevector, with 86% of its kinetic energy on Sn and 14% on O.", "A separate calculation of its harmonic spectrum, by frozen waves, found no imaginary mode at its own wavevectors.", "The remaining notes are on the crystal's structure and ground state.", "The crystal lies 99 meV per atom above another structure of this formula, one from the Materials Project in space group P4_2/mnm."]}, "run_times": {"this_property": ["Drawing of randomly displaced supercells: 1 s on 4 vCPUs (Intel Xeon).", "r²SCAN single point, 58 runs: from 9 s (48 atoms, 12 k-points) to 31 s (60 atoms, 16 k-points) on 16 vCPUs, summing to 13 min.", "r²SCAN single point, 8 runs (36 atoms, 18 k-points): 20 to 24 s each on 4 vCPUs (AMD EPYC), summing to 2.9 min.", "r²SCAN DFPT permittivity and Born charges with their ground state (12 atoms, 108 k-points, further k-points of its own for the field's response): 16 s on 16 vCPUs (AMD EPYC).", "phono3py and FourPhonon, phonon Boltzmann transport with three-phonon scattering and randomly sampled four-phonon processes, after a fit of force constants to given forces (12 atoms, 729 three-phonon q-points): 74 s on 16 vCPUs (Intel Xeon).", "Together these used 4.2 vCPU-hours."]}}